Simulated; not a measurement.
{"formula": "IrPS", "space_group": "P2_13", "property": "point defect", "of": {"defect": "Cl on S's site"}, "method": {"name": "r²SCAN supercell at one k-point, searched from several starting structures in PBEsol, corrected for its size, and set against HSE06's band edges", "program": "VASP 6.6.1, with our DFT code for the band edges and the permittivity, and pydefect 0.10.1 for the correction"}, "notes": ["Charges from +1 to −1 were calculated, in a supercell of 48 atoms whose images lie 9.8 Å apart. There, at one mean-value k-point, away from Γ, VASP relaxed eleven defect structures with PBEsol, and then, with r²SCAN, the best at each charge that the defect held. A relaxation stops, often at its first step in the second functional, once it is predicted to gain under 4 meV more in the first or 8 meV in the second, and that gain is counted. One that runs out of steps may have up to 50 meV left. The size correction (after Kumagai and Oba) uses a static permittivity of 15.6.", "This method has missed carriers that trap themselves on low-spin Co in its oxides, so it may miss one on Ir here, and a level near a band edge may in truth be deeper.", "Cl₂ is taken as no richer than at 1000 K and 1 bar, and all else is at 0 K.", "Only the nearest neighbours are listed, so longer bonds may be left out. In such a compound of Ir, HSE06's gap may be too wide as well as too narrow, and the levels' depths err with it. The edges' error also passes into the formation energies of charged states, and of those with a shallow or localised carrier.", "The remaining notes are on the crystal's structure and ground state.", "The gap in r²SCAN is typically 20 to 30% too narrow, by our tests."], "caution": "Some of these results are doubtful; see the notes after them.", "structure": {"cell": {"a": 5.667}, "sites": [["Ir", "4a", 0.2562, 0.2562, 0.2562], ["P", "4a", 0.8616, 0.8616, 0.8616], ["S", "4a", 0.64, 0.64, 0.64]], "relaxed_in": "r²SCAN", "starting_structure": "a calculated one from the Materials Project"}, "values": {"host_band_gap_eV": 2.71, "stable_charges": [1, 0], "further_charges_may_be_stable": true, "transition_levels": [{"charges": "+1/0", "above_valence_band_eV": 2.17, "below_conduction_band_eV": 0.55}], "formation_energy_with_fermi_level_at_valence_band_top_eV": {"+1": 0.01, "0": 2.17}, "formation_energy_with_fermi_level_in_mid_gap_eV": 1.36, "growth_for_these_energies": {"favours_the_defect": "most", "chemical_potentials_from_elements_at_0_K_eV": {"Cl": -1.2, "S": -1.31}, "in_equilibrium_with": ["Cl₂ gas at 1000 K and 1 bar", "solid IrP₂ from the Materials Project", "solid Ir₂P from the Materials Project"]}, "unpaired_electrons": {"+1": 0, "0": 1}, "capture_of_a_carrier": {"charge_before": 0, "captures": "hole", "zero_phonon_line_eV": 2.16, "relaxation_energy_eV": 0.27, "mean_phonon_energy_meV": 35, "huang_rhys_factor": 7.6, "classical_barrier_to_nonradiative_capture_eV": 3.39, "emission_peak_if_radiative_eV": 1.9, "emission_width_at_300_K_eV": 0.3}}, "ground_state": {"method": "r²SCAN", "program": "our DFT code", "energy_above_hull_meV_per_atom": 14, "magnetic_order": "none"}, "notes_on_the_results": {"notes": ["Aligned by the mean electrostatic potential, HSE06's valence-band top lies 0.39 eV below r²SCAN's, and its conduction-band bottom 0.19 eV above r²SCAN's, whose gap is 2.13 eV with the supercell's settings. These values leave out spin–orbit coupling, which narrows the ground state's gap by 0.06 eV. Unless it is said below, a deep level stays put while those edges move, so its depth changes by that edge's shift.", "At a charge of +1, it has 1 P at 2.33 Å and 3 Ir at 2.45 Å, where S had 1 P at 2.18 Å and 3 Ir at 2.41 Å. At a charge of 0, with one unpaired electron and 48% of the atoms' spin on one P, it has 3 Ir at 2.44 Å and 1 P at 2.61 Å, where S had 1 P at 2.18 Å and 3 Ir at 2.41 Å. At a charge of −1, it has 3 Ir at 2.44 Å and 1 P at 2.75 Å, where S had 1 P at 2.18 Å and 3 Ir at 2.41 Å.", "At a charge of 0 the defect can capture a hole from the valence-band top, which frees 2.16 eV. The atoms then move, by 1.5 amu^½ Å in mass-weighted distance, and give 0.27 eV to phonons, so the emission peaks at 1.90 eV. By the forces that set off that motion, the phonons' mean energy is 35 meV, and so the Huang–Rhys factor is 7.6. That makes the band 0.23 eV wide at half its height in the cold, and 0.30 eV at 300 K. The two states' parabolas cross 3.4 eV up, which is the classical barrier to capture without light. Any error in HSE06's gap passes into these energies. Stiff modes rule the phonons' mean energy, so the Huang–Rhys factor is a lower bound. In our tests in GaN, this method's emission peaks were 0.15 to 0.9 eV too low.", "The energy at a charge of −1 turns on whether one of its orbitals shifts with a band edge from r²SCAN to HSE06, so neither that nor its levels are settled. Whether a charge more negative than 0 is stable isn't known, since that turns on an energy that this method can't give.", "These numbers aren't settled, and are only for information. With the Fermi level at the valence-band top, the formation energy came out at 4.84 eV at a charge of −1. Counted from the valence-band top, the runs put the level (0/−1) at 2.67 eV.", "The remaining notes are on the crystal's structure and ground state.", "The crystal lies 14 meV per atom above another structure of this formula, one built by analogy with a form of IrSbS, in space group Pca2_1."], "on_the_method": {"known_error": "Twenty donors' levels were 0.15 eV from measured ones on average, but the seven deeper than 0.1 eV were 0.4 off and the worst 1.4; formation energies were 0.5 eV off for Schottky and Frenkel pairs, nearly all in halides, and a like calculation of neutral oxygen vacancies was 0.8 eV off."}}, "run_times": {"this_property": ["Our DFT code, r²SCAN single point (12 atoms, 54 k-points): 9 s on 4 vCPUs (Intel Xeon).", "Our DFT code, HSE06 single point with band energies (12 atoms, 54 k-points, bands at 5 k-points): 49 s on 16 vCPUs (AMD EPYC).", "Our DFT code, r²SCAN single point with band energies (12 atoms, 5×5×5 k-mesh, bands at 4 k-points): 8 s on 4 vCPUs (Intel Xeon).", "Our DFT code, r²SCAN DFPT Γ-point phonons, permittivity and Born charges with their ground state (12 atoms, 5×5×5 k-mesh, further k-points of its own for the field's response): 25 s on 16 vCPUs (AMD EPYC).", "pydefect, finite-size charge corrections, 12 runs: 2 s each on 4 vCPUs (AMD EPYC), summing to 24 s.", "Its runs, timed or not, include those on the perfect crystal, and any on an element, but not those behind its hull of competing phases."]}}